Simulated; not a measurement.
{"formula": "Sc5Co4Ag", "space_group": "P4/mmm", "property": "Bader charges", "method": {"name": "r²SCAN, with Bader's analysis of the density", "program": "our DFT code", "known_error": "In our tests on over 100 crystals, our DFT code's and VASP's mean charges of an element differed by 0.01 e in the median, and by about 0.3 e at most, in perchlorates, where our DFT code's match a calculation with all the electrons."}, "notes": ["Sites are numbered by element in the order of the structure's list, and are given only where an element's atoms differ by 0.05 e or more.", "A Bader charge is not an oxidation state: in a salt it's usually smaller, and in an alloy it also counts how the atoms share the space.", "Our own script averages the atoms' charges, and gives any maximum of the density on a bond between two like atoms of a non-metal or metalloid to those atoms.", "Electrons between the atoms, as in an electride, count as an atom's unless the density has a maximum there.", "The remaining notes are on the crystal's structure and ground state.", "r²SCAN puts the magnetic metals Cr, Fe and Co too low in energy beside many of their compounds, so one that has been made can seem unstable, most of all where that element is among its competing phases.", "r²SCAN can give a metal moments that are too large, or that the real one lacks, and can choose the wrong order."], "values": {"mean_charges_e": {"Sc": 1.43, "Co": -1.5, "Ag": -1.17}, "charges_of_unlike_sites_e": {"Co1": -1.46, "Co2": -1.54}, "mean_basin_volumes_Å3": {"Sc": 11.1, "Co": 20.8, "Ag": 25.6}}, "structure": {"cell": {"a": 3.161, "c": 16.45}, "sites": [["Sc", "1a", 0, 0, 0], ["Sc", "2g", 0, 0, 0.1895], ["Sc", "2g", 0, 0, 0.3783], ["Co", "2h", 0.5, 0.5, 0.0956], ["Co", "2h", 0.5, 0.5, 0.2888], ["Ag", "1d", 0.5, 0.5, 0.5]], "relaxed_in": "r²SCAN", "starting_structure": "a calculated one from the Open Quantum Materials Database"}, "ground_state": {"method": "r²SCAN", "program": "our DFT code", "energy_above_hull_meV_per_atom": 2, "magnetic_order": "antiferromagnetic"}, "run_times": {"this_property": ["Our DFT code, r²SCAN single point with Bader charges (20 atoms, 256 k-points, spin-polarised): 45 s on 16 vCPUs (AMD EPYC)."]}}